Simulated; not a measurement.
{"formula": "Sr3Sn2MoO9", "space_group": "C2/m", "property": "effective masses", "method": {"name": "r²SCAN+U without spin–orbit coupling or phonons, as the bare bands' conductivity masses, averaged over each edge's carriers at 300 K", "program": "The DFT code and BoltzTraP2 26.3.1"}, "notes": ["A carrier's mass is the harmonic mean over directions.", "The distance to the next band is the least at one k-point, among the states within 0.1 eV of the edge.", "Spin–orbit coupling on its heavy atoms can change the masses markedly.", "The moments are held in their order, which a real crystal may have lost at 300 K. Another order, even of nearly the same energy, can halve or double a heavy mass.", "Values are capped at 50 mₑ. A heavier mass is only rough, and the interpolation's noise can make it far too light.", "These masses can depend strongly on the U, and with the same U two codes differed by a quarter in one of our tests. Real carriers in such a crystal may hop as small polarons, which are left out.", "The remaining notes are on the crystal's structure and ground state.", "The gap in r²SCAN+U may be too narrow, but a U on Mo or W can also open a gap in a crystal that is really a metal.", "r²SCAN+U can choose the wrong magnetic order, or give one to a crystal that really has none.", "With a U, an order of the d orbitals can distort a crystal far more than it really does."], "caution": "Some of these results are doubtful; see the notes after them.", "structure": {"cell": {"a": 9.942, "b": 5.701, "c": 7.032, "beta": 90.5}, "sites": [["Sr", "2a", 0, 0, 0], ["Sr", "4i", 0.3337, 0, 0.6717], ["Sn", "4i", 0.3367, 0, 0.1692], ["Mo", "2c", 0, 0, 0.5], ["O", "2b", 0, 0.5, 0], ["O", "4e", 0.25, 0.25, 0], ["O", "4i", 0.1865, 0, 0.361], ["O", "8j", 0.0637, 0.2464, 0.6798]], "relaxed_in": "r²SCAN+U (U = 2.7 eV on Mo)", "starting_structure": "a calculated one from the Alexandria database"}, "values": {"electron_mass_mₑ": 2.4, "electron_masses_by_direction_mₑ": {"along b": 0.93, "at 19° from [101]": 6.2, "along [10−1]": "over 50"}, "electron_density_of_states_mass_mₑ": 4.2, "effective_density_of_conduction_states_at_300_K_per_cm3": 2.2e+20, "distance_to_the_next_conduction_band_of_its_spin_eV": 0.74, "hole_mass_mₑ": 8.3, "hole_masses_by_direction_mₑ": {"along b": 4.3, "at 3° from the normal to the bc plane": 9.8, "at 3° from c": 43}, "hole_density_of_states_mass_mₑ": 7.7, "effective_density_of_valence_states_at_300_K_per_cm3": 5.4e+20, "distance_to_the_next_valence_band_of_its_spin_eV": 0.0}, "ground_state": {"method": "r²SCAN+U", "program": "dft", "energy_above_hull_meV_per_atom": 42, "magnetic_order": "antiferromagnetic"}, "notes_on_the_results": {"notes": ["Electrons: 0.93 mₑ along b, 6.22 at 19° from [101] and 720 along [10−1], with a harmonic mean of 2.41. Their density-of-states mass, with all bands and valleys, is 4.21 mₑ. At the edge's own wavevector, the next band of its spin lies 0.74 eV higher. Among the states within 0.1 eV of the edge, that vertical distance is no smaller.", "The magnetic cell is twice as large as the crystal's primitive cell. That folds the bands, so the next band can be the same one, brought from another wavevector.", "The remaining notes are on the crystal's structure and ground state.", "The crystal's relaxation began in space group P-3m1 with 15 atoms in the primitive cell, and didn't keep that symmetry."], "on_the_method": {"known_error": "We have no test on magnets or on bands as narrow as its holes', whose masses depend strongly on the functional and the U, and whose real carriers often hop as small polarons."}}, "run_times": {"this_property": ["r²SCAN+U single point with band energies, 5 runs (30 atoms, 120 k-points, spin-polarised): from 34 s (bands at 40 k-points) to 3.1 min (bands at 320 k-points) on 16 vCPUs (AMD EPYC), summing to 10 min.", "BoltzTraP2, band interpolation and Boltzmann transport (30 atoms, 6 bands, 486 irreducible k-points): 7 s on 4 vCPUs (AMD EPYC).", "Together these used 2.7 vCPU-hours."]}}